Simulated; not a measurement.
{"material": "amorphous Sr₀.₆Ti₀.₄O₁.₄ on GaN", "family": "amorphous insulators on GaN and silicon carbide", "design": {"channel": "GaN", "host": "Sr", "guest": "Ti", "share": 0.4, "nitrogen": 0}, "what": "one periodic stack of amorphous Sr₀.₆Ti₀.₄O₁.₄ and GaN(0001), with two interfaces", "formula": "Ga120Sr27Ti18H18N120O72", "method": "Quenched from the melt with the learned potential PET-MAD, and partly relaxed in r²SCAN with the channel's inner planes held. The barriers use this stack's line-up, HSE06 edges for the channel, and dielectric-dependent PBE0 edges for the vibrating glass. The channel is two mirrored halves, whose backs are capped with hydrogen and face each other across a gap.", "check_against_measurements": {"summary": "Barriers for holes were compared with 18 photoemission values from three groups, mostly of simple oxides on GaN. A change of insulator within one group's values was 0.63 eV off, against 1.03 eV for predicting no change, but among the metal oxides alone it was hardly better than predicting no change. Barriers for electrons failed the same check (1.6 eV off, no better than no change), and oxynitrides, the interface's own dipole and the other properties are unchecked.", "properties": {"barrier for holes": {"bar": "missed, with an error in a change of 0.63 eV, where 0.5 was allowed and predicting no change gives 1.03", "least_change_taken_as_resolved": "0.65 eV"}}, "failed": {"barrier for electrons": "an error in a change of 1.63 eV, against a bar of 0.50 and 1.60 for predicting no change"}}, "known_limit": "Against 12 measured cases on GaN and SiC, ten of this method's conduction edges were within about 0.8 eV, as often high as low. MgO's was about 3 eV too low, and that of an oxide of Al and Ti 1.5 eV too high. So a change in the barrier for electrons between insulators was no better than predicting none.", "caveats": ["By our own rule, a cell is partly crystallised if its cations' strongest Bragg peak is over half a perfect crystal's. Glassy ones have 0.15 to 0.4 of it, and some lie between.", "The hybrid's gaps of these glasses can miss those of real films by about 2 eV either way. Silica's is 9.9 eV against a measured 8.9 (Afanas'ev and Stesmans, 2000), and MgO's barriers on GaN are 2.3 eV for holes and 0.1 for electrons, against a measured 1.2 and 2.8 (Supardan and colleagues, 2019)."], "quench_ps": 13.8, "partly_crystallised": false, "strongest_bragg_peak_of_the_cations": 0.176, "barriers_ev": {"electrons": 1.617, "holes": 1.066}, "r2scan_gap_at_one_k_point_ev": 1.998, "largest_force_left_ev_angstrom": 0.123, "structure_from_learned_potential": {"lattice_angstrom": [[9.567, 5.524, 0.0], [-9.567, 5.524, 0.0], [0.0, 0.0, 49.792]], "sites_fractional": [["Ga", 0.003, 0.4992, 0.5657], ["Ga", 0.1696, 0.8373, 0.5675], ["Ga", 0.9999, 0.9983, 0.5657], ["Ga", 0.1678, 0.332, 0.5629], ["Ga", 0.3302, 0.6695, 0.5599], ["Ga", 0.3414, 0.1733, 0.5669], ["Ga", 0.5012, 0.5062, 0.5622], ["Ga", 0.6675, 0.8352, 0.5544], ["Ga", 0.4991, 0.0006, 0.5598], ["Ga", 0.6733, 0.3343, 0.5623], ["Ga", 0.8336, 0.6636, 0.5665], ["Ga", 0.8359, 0.1665, 0.5637], ["N", 0.1642, 0.6705, 0.5507], ["N", 0.3324, 0.0034, 0.5511], ["N", 0.1693, 0.1655, 0.5519], ["N", 0.333, 0.5011, 0.5496], ["N", 0.4997, 0.833, 0.5482], ["N", 0.5062, 0.3403, 0.5513], ["N", 0.6703, 0.6688, 0.5501], ["N", 0.8357, 0.0018, 0.5499], ["N", 0.6703, 0.1667, 0.5494], ["N", 0.8376, 0.502, 0.551], ["N", 0.9997, 0.8312, 0.5525], ["N", 0.0009, 0.3312, 0.5508], ["Ga", 0.1644, 0.6675, 0.5117], ["Ga", 0.3308, 0.0001, 0.5119], ["Ga", 0.1674, 0.1661, 0.5124], ["Ga", 0.3328, 0.4994, 0.5107], ["Ga", 0.4983, 0.8332, 0.5092], ["Ga", 0.5001, 0.3329, 0.5118], ["Ga", 0.668, 0.6645, 0.5104], ["Ga", 0.837, 0.0032, 0.5104], ["Ga", 0.668, 0.1674, 0.5107], ["Ga", 0.8347, 0.5009, 0.512], ["Ga", 0.0003, 0.8327, 0.513], ["Ga", 0.0004, 0.334, 0.5117], ["N", 0.0, 0.5, 0.4985], ["N", 0.1667, 0.8333, 0.4985], ["N", 0.0, 0.0, 0.4985], ["N", 0.1667, 0.3333, 0.4985], ["N", 0.3333, 0.6667, 0.4985], ["N", 0.3333, 0.1667, 0.4985], ["N", 0.5, 0.5, 0.4985], ["N", 0.6667, 0.8333, 0.4985], ["N", 0.5, 0.0, 0.4985], ["N", 0.6667, 0.3333, 0.4985], ["N", 0.8333, 0.6667, 0.4985], ["N", 0.8333, 0.1667, 0.4985], ["Ga", 0.0, 0.5, 0.4592], ["Ga", 0.1667, 0.8333, 0.4592], ["Ga", 0.0, 0.0, 0.4592], ["Ga", 0.1667, 0.3333, 0.4592], ["Ga", 0.3333, 0.6667, 0.4592], ["Ga", 0.3333, 0.1667, 0.4592], ["Ga", 0.5, 0.5, 0.4592], ["Ga", 0.6667, 0.8333, 0.4592], ["Ga", 0.5, 0.0, 0.4592], ["Ga", 0.6667, 0.3333, 0.4592], ["Ga", 0.8333, 0.6667, 0.4592], ["Ga", 0.8333, 0.1667, 0.4592], ["N", 0.1667, 0.6667, 0.4463], ["N", 0.3333, 1.0, 0.4463], ["N", 0.1667, 0.1667, 0.4463], ["N", 0.3333, 0.5, 0.4463], ["N", 0.5, 0.8333, 0.4463], ["N", 0.5, 0.3333, 0.4463], ["N", 0.6667, 0.6667, 0.4463], ["N", 0.8333, 1.0, 0.4463], ["N", 0.6667, 0.1667, 0.4463], ["N", 0.8333, 0.5, 0.4463], ["N", 0.0, 0.8333, 0.4463], ["N", 1.0, 0.3333, 0.4463], ["Ga", 0.1667, 0.6667, 0.407], ["Ga", 0.3333, 1.0, 0.407], ["Ga", 0.1667, 0.1667, 0.407], ["Ga", 0.3333, 0.5, 0.407], ["Ga", 0.5, 0.8333, 0.407], ["Ga", 0.5, 0.3333, 0.407], ["Ga", 0.6667, 0.6667, 0.407], ["Ga", 0.8333, 1.0, 0.407], ["Ga", 0.6667, 0.1667, 0.407], ["Ga", 0.8333, 0.5, 0.407], ["Ga", 0.0, 0.8333, 0.407], ["Ga", 1.0, 0.3333, 0.407], ["N", 0.0, 0.5, 0.3942], ["N", 0.1667, 0.8333, 0.3942], ["N", 0.0, 0.0, 0.3942], ["N", 0.1667, 0.3333, 0.3942], ["N", 0.3333, 0.6667, 0.3942], ["N", 0.3333, 0.1667, 0.3942], ["N", 0.5, 0.5, 0.3942], ["N", 0.6667, 0.8333, 0.3942], ["N", 0.5, 0.0, 0.3942], ["N", 0.6667, 0.3333, 0.3942], ["N", 0.8333, 0.6667, 0.3942], ["N", 0.8333, 0.1667, 0.3942], ["Ga", 0.0, 0.5, 0.3549], ["Ga", 0.1667, 0.8333, 0.3549], ["Ga", 0.0, 0.0, 0.3549], ["Ga", 0.1667, 0.3333, 0.3549], ["Ga", 0.3333, 0.6667, 0.3549], ["Ga", 0.3333, 0.1667, 0.3549], ["Ga", 0.5, 0.5, 0.3549], ["Ga", 0.6667, 0.8333, 0.3549], ["Ga", 0.5, 0.0, 0.3549], ["Ga", 0.6667, 0.3333, 0.3549], ["Ga", 0.8333, 0.6667, 0.3549], ["Ga", 0.8333, 0.1667, 0.3549], ["N", 0.1667, 0.6667, 0.342], ["N", 0.3333, 1.0, 0.342], ["N", 0.1667, 0.1667, 0.342], ["N", 0.3333, 0.5, 0.342], ["N", 0.5, 0.8333, 0.342], ["N", 0.5, 0.3333, 0.342], ["N", 0.6667, 0.6667, 0.342], ["N", 0.8333, 1.0, 0.342], ["N", 0.6667, 0.1667, 0.342], ["N", 0.8333, 0.5, 0.342], ["N", 0.0, 0.8333, 0.342], ["N", 1.0, 0.3333, 0.342], ["H", 0.3333, 1.0, 0.3215], ["H", 0.1667, 0.1667, 0.3215], ["H", 0.3333, 0.5, 0.3215], ["H", 0.5, 0.8333, 0.3215], ["H", 0.6667, 0.6667, 0.3215], ["H", 0.6667, 0.1667, 0.3215], ["H", 0.8333, 0.5, 0.3215], ["H", 0.0, 0.8333, 0.3215], ["H", 1.0, 0.3333, 0.3215], ["Ga", 0.9978, 0.5005, 0.9972], ["Ga", 0.1678, 0.8298, 0.999], ["Ga", 0.002, 0.0016, 0.008], ["Ga", 0.1689, 0.3372, 0.999], ["Ga", 0.3373, 0.6686, 0.9997], ["Ga", 0.3323, 0.1652, 0.0023], ["Ga", 0.5035, 0.5021, 0.0004], ["Ga", 0.6712, 0.8361, 0.0025], ["Ga", 0.5064, 0.0007, 0.0004], ["Ga", 0.6604, 0.3318, 0.9958], ["Ga", 0.8328, 0.6678, 0.9975], ["Ga", 0.8368, 0.1745, 0.9997], ["N", 0.1682, 0.6658, 0.012], ["N", 0.3351, 0.9971, 0.0129], ["N", 0.1672, 0.1704, 0.0139], ["N", 0.3348, 0.5007, 0.0127], ["N", 0.5024, 0.8344, 0.0138], ["N", 0.4977, 0.3335, 0.013], ["N", 0.6698, 0.6682, 0.0136], ["N", 0.8365, 0.0057, 0.0136], ["N", 0.6687, 0.1703, 0.0122], ["N", 0.8298, 0.4992, 0.0113], ["N", 0.0038, 0.8342, 0.0127], ["N", 0.0037, 0.3377, 0.0126], ["Ga", 0.1664, 0.6655, 0.0514], ["Ga", 0.3335, 0.9987, 0.0521], ["Ga", 0.1688, 0.1697, 0.0533], ["Ga", 0.3337, 0.5002, 0.0518], ["Ga", 0.4993, 0.8333, 0.0525], ["Ga", 0.5014, 0.3342, 0.0519], ["Ga", 0.6675, 0.6661, 0.0522], ["Ga", 0.8319, 0.0013, 0.0533], ["Ga", 0.6669, 0.1684, 0.0515], ["Ga", 0.8326, 0.4991, 0.0505], ["Ga", 0.0002, 0.8305, 0.0526], ["Ga", 0.0008, 0.3348, 0.0515], ["N", 0.0, 0.5, 0.065], ["N", 0.1667, 0.8333, 0.065], ["N", 0.0, 0.0, 0.065], ["N", 0.1667, 0.3333, 0.065], ["N", 0.3333, 0.6667, 0.065], ["N", 0.3333, 0.1667, 0.065], ["N", 0.5, 0.5, 0.065], ["N", 0.6667, 0.8333, 0.065], ["N", 0.5, 0.0, 0.065], ["N", 0.6667, 0.3333, 0.065], ["N", 0.8333, 0.6667, 0.065], ["N", 0.8333, 0.1667, 0.065], ["Ga", 0.0, 0.5, 0.1043], ["Ga", 0.1667, 0.8333, 0.1043], ["Ga", 0.0, 0.0, 0.1043], ["Ga", 0.1667, 0.3333, 0.1043], ["Ga", 0.3333, 0.6667, 0.1043], ["Ga", 0.3333, 0.1667, 0.1043], ["Ga", 0.5, 0.5, 0.1043], ["Ga", 0.6667, 0.8333, 0.1043], ["Ga", 0.5, 0.0, 0.1043], ["Ga", 0.6667, 0.3333, 0.1043], ["Ga", 0.8333, 0.6667, 0.1043], ["Ga", 0.8333, 0.1667, 0.1043], ["N", 0.1667, 0.6667, 0.1172], ["N", 0.3333, 1.0, 0.1172], ["N", 0.1667, 0.1667, 0.1172], ["N", 0.3333, 0.5, 0.1172], ["N", 0.5, 0.8333, 0.1172], ["N", 0.5, 0.3333, 0.1172], ["N", 0.6667, 0.6667, 0.1172], ["N", 0.8333, 1.0, 0.1172], ["N", 0.6667, 0.1667, 0.1172], ["N", 0.8333, 0.5, 0.1172], ["N", 0.0, 0.8333, 0.1172], ["N", 1.0, 0.3333, 0.1172], ["Ga", 0.1667, 0.6667, 0.1565], ["Ga", 0.3333, 1.0, 0.1565], ["Ga", 0.1667, 0.1667, 0.1565], ["Ga", 0.3333, 0.5, 0.1565], ["Ga", 0.5, 0.8333, 0.1565], ["Ga", 0.5, 0.3333, 0.1565], ["Ga", 0.6667, 0.6667, 0.1565], ["Ga", 0.8333, 1.0, 0.1565], ["Ga", 0.6667, 0.1667, 0.1565], ["Ga", 0.8333, 0.5, 0.1565], ["Ga", 0.0, 0.8333, 0.1565], ["Ga", 1.0, 0.3333, 0.1565], ["N", 0.0, 0.5, 0.1693], ["N", 0.1667, 0.8333, 0.1693], ["N", 0.0, 0.0, 0.1693], ["N", 0.1667, 0.3333, 0.1693], ["N", 0.3333, 0.6667, 0.1693], ["N", 0.3333, 0.1667, 0.1693], ["N", 0.5, 0.5, 0.1693], ["N", 0.6667, 0.8333, 0.1693], ["N", 0.5, 0.0, 0.1693], ["N", 0.6667, 0.3333, 0.1693], ["N", 0.8333, 0.6667, 0.1693], ["N", 0.8333, 0.1667, 0.1693], ["Ga", 0.0, 0.5, 0.2086], ["Ga", 0.1667, 0.8333, 0.2086], ["Ga", 0.0, 0.0, 0.2086], ["Ga", 0.1667, 0.3333, 0.2086], ["Ga", 0.3333, 0.6667, 0.2086], ["Ga", 0.3333, 0.1667, 0.2086], ["Ga", 0.5, 0.5, 0.2086], ["Ga", 0.6667, 0.8333, 0.2086], ["Ga", 0.5, 0.0, 0.2086], ["Ga", 0.6667, 0.3333, 0.2086], ["Ga", 0.8333, 0.6667, 0.2086], ["Ga", 0.8333, 0.1667, 0.2086], ["N", 0.1667, 0.6667, 0.2215], ["N", 0.3333, 1.0, 0.2215], ["N", 0.1667, 0.1667, 0.2215], ["N", 0.3333, 0.5, 0.2215], ["N", 0.5, 0.8333, 0.2215], ["N", 0.5, 0.3333, 0.2215], ["N", 0.6667, 0.6667, 0.2215], ["N", 0.8333, 1.0, 0.2215], ["N", 0.6667, 0.1667, 0.2215], ["N", 0.8333, 0.5, 0.2215], ["N", 0.0, 0.8333, 0.2215], ["N", 1.0, 0.3333, 0.2215], ["H", 0.3333, 1.0, 0.242], ["H", 0.1667, 0.1667, 0.242], ["H", 0.3333, 0.5, 0.242], ["H", 0.5, 0.8333, 0.242], ["H", 0.6667, 0.6667, 0.242], ["H", 0.6667, 0.1667, 0.242], ["H", 0.8333, 0.5, 0.242], ["H", 0.0, 0.8333, 0.242], ["H", 1.0, 0.3333, 0.242], ["O", 0.2962, 0.1276, 0.9662], ["O", 0.6711, 0.0401, 0.8826], ["O", 0.8375, 0.2008, 0.7361], ["Ti", 0.1991, 0.5971, 0.6829], ["Sr", 0.5392, 0.6683, 0.8085], ["Ti", 0.682, 0.0192, 0.8468], ["O", 0.0372, 0.5111, 0.6638], ["O", 0.9074, 0.2299, 0.6792], ["Sr", 0.3906, 0.2594, 0.694], ["O", 0.5482, 0.0626, 0.7741], ["O", 0.5244, 0.0124, 0.8338], ["O", 0.6137, 0.3284, 0.7611], ["Sr", 0.2487, 0.8553, 0.7207], ["Sr", 0.5714, 0.2242, 0.81], ["O", 0.2969, 0.0867, 0.8027], ["O", 0.8456, 0.1542, 0.8319], ["O", 0.6814, 0.305, 0.5991], ["Sr", 0.9915, 0.402, 0.813], ["Ti", 0.2495, 0.0952, 0.8373], ["O", 0.1716, 0.3241, 0.9619], ["O", 0.4446, 0.5461, 0.8558], ["O", 0.6848, 0.8579, 0.8398], ["O", 0.1208, 0.4496, 0.8535], ["O", 0.2719, 0.7058, 0.8811], ["Sr", 0.3744, 0.8519, 0.6319], ["O", 0.7524, 0.6382, 0.7803], ["O", 0.4206, 0.2437, 0.8495], ["Sr", 0.2934, 0.8529, 0.8063], ["Sr", 0.2536, 0.2042, 0.7679], ["Sr", 0.2782, 0.5342, 0.7461], ["O", 0.4974, 0.5473, 0.5994], ["O", 0.2097, 0.0176, 0.6822], ["O", 0.5157, 0.4727, 0.6648], ["Ti", 0.5356, 0.6907, 0.9501], ["O", 0.5712, 0.4469, 0.8951], ["O", 0.8496, 0.1828, 0.963], ["Sr", 0.7022, 0.7026, 0.879], ["Sr", 0.573, 0.408, 0.6222], ["Sr", 0.0062, 0.3184, 0.6322], ["O", 0.5192, 0.9875, 0.5959], ["O", 0.3383, 0.0323, 0.9179], ["O", 0.8511, 0.7, 0.9621], ["Sr", 0.0369, 0.6996, 0.8636], ["Ti", 0.0248, 0.9021, 0.6862], ["Sr", 0.0294, 0.2245, 0.8766], ["O", 0.9229, 0.9931, 0.6973], ["O", 0.7863, 0.4365, 0.8191], ["O", 0.0385, 0.6649, 0.8065], ["O", 0.9999, 0.5027, 0.9612], ["Ti", 0.6092, 0.494, 0.7591], ["O", 0.9733, 0.9932, 0.6014], ["O", 0.4989, 0.997, 0.9629], ["O", 0.6051, 0.0972, 0.646], ["Ti", 0.0089, 0.2541, 0.9417], ["Ti", 0.6568, 0.1396, 0.6122], ["O", 0.6147, 0.2443, 0.7068], ["O", 0.963, 0.0932, 0.9232], ["Sr", 0.8972, 0.9683, 0.8126], ["O", 0.1838, 0.8368, 0.961], ["O", 0.0099, 0.4869, 0.6013], ["O", 0.357, 0.5721, 0.6993], ["O", 0.1825, 0.8495, 0.6044], ["Ti", 0.3433, 0.003, 0.9521], ["Ti", 0.0328, 0.1849, 0.6904], ["O", 0.795, 0.636, 0.6025], ["Sr", 0.8206, 0.8184, 0.7405], ["Ti", 0.5307, 0.907, 0.7586], ["Ti", 0.9854, 0.205, 0.7507], ["Sr", 0.7788, 0.8216, 0.6259], ["O", 0.5652, 0.7368, 0.9161], ["O", 0.1298, 0.2619, 0.7234], ["O", 0.2165, 0.9291, 0.8503], ["O", 0.6433, 0.8395, 0.769], ["Ti", 0.8568, 0.6141, 0.809], ["Ti", 0.3341, 0.5305, 0.6117], ["Ti", 0.2938, 0.5933, 0.8566], ["O", 0.8477, 0.718, 0.8358], ["O", 0.1011, 0.1172, 0.8387], ["O", 0.1958, 0.3631, 0.6001], ["Sr", 0.69, 0.0116, 0.9308], ["O", 0.0006, 0.7932, 0.7143], ["O", 0.3671, 0.1221, 0.7359], ["O", 0.9787, 0.0488, 0.7654], ["O", 0.5235, 0.9758, 0.7252], ["O", 0.3407, 0.6801, 0.597], ["O", 0.3706, 0.6772, 0.9627], ["O", 0.6753, 0.8471, 0.9657], ["O", 0.4383, 0.4602, 0.7716], ["Sr", 0.4091, 0.32, 0.9356], ["O", 0.3505, 0.7731, 0.7629], ["O", 0.2776, 0.3085, 0.8926], ["O", 0.0235, 0.3671, 0.9148], ["O", 0.0853, 0.3467, 0.7735], ["O", 0.1465, 0.2246, 0.663], ["Sr", 0.1851, 0.6079, 0.9308], ["O", 0.3707, 0.2035, 0.6026], ["Ti", 0.4742, 0.6073, 0.6713], ["Sr", 0.4129, 0.9655, 0.8786], ["Sr", 0.169, 0.0534, 0.6283], ["Ti", 0.4275, 0.3842, 0.8725], ["O", 0.6393, 0.5665, 0.7274], ["Sr", 0.6745, 0.0295, 0.6871], ["Ti", 0.5463, 0.1639, 0.7388], ["O", 0.8183, 0.1451, 0.6014], ["O", 0.277, 0.7778, 0.6765], ["O", 0.6025, 0.786, 0.6633], ["O", 0.5159, 0.5265, 0.9632], ["O", 0.9154, 0.7122, 0.9008], ["O", 0.1265, 0.5791, 0.7163], ["Sr", 0.0033, 0.8864, 0.9343], ["Sr", 0.8754, 0.4062, 0.7061], ["O", 0.6212, 0.3245, 0.9604], ["Sr", 0.9946, 0.6517, 0.6283], ["Sr", 0.8084, 0.5037, 0.9352], ["O", 0.9584, 0.8261, 0.6536], ["O", 0.3208, 0.5686, 0.6473], ["O", 0.3303, 0.6707, 0.8242]]}, "structure_after_r2scan": {"lattice_angstrom": [[9.567, 5.524, 0.0], [-9.567, 5.524, 0.0], [0.0, 0.0, 49.792]], "sites_fractional": [["Ga", 0.0016, 0.4972, 0.5657], ["Ga", 0.1676, 0.835, 0.5674], ["Ga", 0.9977, 0.996, 0.5658], ["Ga", 0.1664, 0.3302, 0.5628], ["Ga", 0.3295, 0.6682, 0.5601], ["Ga", 0.3382, 0.1704, 0.5671], ["Ga", 0.5006, 0.5047, 0.5625], ["Ga", 0.6666, 0.8346, 0.5546], ["Ga", 0.4981, 0.9991, 0.5598], ["Ga", 0.6722, 0.3327, 0.5628], ["Ga", 0.8319, 0.6613, 0.5664], ["Ga", 0.8344, 0.1648, 0.5639], ["N", 0.1635, 0.6687, 0.5507], ["N", 0.3313, 0.0017, 0.5512], ["N", 0.1677, 0.1637, 0.5519], ["N", 0.3324, 0.4999, 0.5497], ["N", 0.4985, 0.8317, 0.5483], ["N", 0.5045, 0.3381, 0.5517], ["N", 0.6688, 0.6676, 0.5502], ["N", 0.8348, 0.001, 0.5499], ["N", 0.6692, 0.1655, 0.5495], ["N", 0.836, 0.4996, 0.551], ["N", 0.9983, 0.8295, 0.5523], ["N", 0.9998, 0.3295, 0.5508], ["Ga", 0.1642, 0.6674, 0.5119], ["Ga", 0.3307, 1.0, 0.5121], ["Ga", 0.1672, 0.1658, 0.5124], ["Ga", 0.3327, 0.4992, 0.5109], ["Ga", 0.4982, 0.8331, 0.5093], ["Ga", 0.5, 0.3327, 0.512], ["Ga", 0.6678, 0.6644, 0.5106], ["Ga", 0.8369, 0.0032, 0.5106], ["Ga", 0.668, 0.1674, 0.5109], ["Ga", 0.8344, 0.5004, 0.5121], ["Ga", 0.0001, 0.8324, 0.513], ["Ga", 0.0002, 0.3337, 0.5118], ["N", 0.0, 0.5, 0.4985], ["N", 0.1667, 0.8333, 0.4985], ["N", 0.0, 0.0, 0.4985], ["N", 0.1667, 0.3333, 0.4985], ["N", 0.3333, 0.6667, 0.4985], ["N", 0.3333, 0.1667, 0.4985], ["N", 0.5, 0.5, 0.4985], ["N", 0.6667, 0.8333, 0.4985], ["N", 0.5, 0.0, 0.4985], ["N", 0.6667, 0.3333, 0.4985], ["N", 0.8333, 0.6667, 0.4985], ["N", 0.8333, 0.1667, 0.4985], ["Ga", 0.0, 0.5, 0.4592], ["Ga", 0.1667, 0.8333, 0.4592], ["Ga", 0.0, 0.0, 0.4592], ["Ga", 0.1667, 0.3333, 0.4592], ["Ga", 0.3333, 0.6667, 0.4592], ["Ga", 0.3333, 0.1667, 0.4592], ["Ga", 0.5, 0.5, 0.4592], ["Ga", 0.6667, 0.8333, 0.4592], ["Ga", 0.5, 0.0, 0.4592], ["Ga", 0.6667, 0.3333, 0.4592], ["Ga", 0.8333, 0.6667, 0.4592], ["Ga", 0.8333, 0.1667, 0.4592], ["N", 0.1667, 0.6667, 0.4463], ["N", 0.3333, 1.0, 0.4463], ["N", 0.1667, 0.1667, 0.4463], ["N", 0.3333, 0.5, 0.4463], ["N", 0.5, 0.8333, 0.4463], ["N", 0.5, 0.3333, 0.4463], ["N", 0.6667, 0.6667, 0.4463], ["N", 0.8333, 1.0, 0.4463], ["N", 0.6667, 0.1667, 0.4463], ["N", 0.8333, 0.5, 0.4463], ["N", 0.0, 0.8333, 0.4463], ["N", 1.0, 0.3333, 0.4463], ["Ga", 0.1667, 0.6667, 0.407], ["Ga", 0.3333, 1.0, 0.407], ["Ga", 0.1667, 0.1667, 0.407], ["Ga", 0.3333, 0.5, 0.407], ["Ga", 0.5, 0.8333, 0.407], ["Ga", 0.5, 0.3333, 0.407], ["Ga", 0.6667, 0.6667, 0.407], ["Ga", 0.8333, 1.0, 0.407], ["Ga", 0.6667, 0.1667, 0.407], ["Ga", 0.8333, 0.5, 0.407], ["Ga", 0.0, 0.8333, 0.407], ["Ga", 1.0, 0.3333, 0.407], ["N", 0.0, 0.5, 0.3942], ["N", 0.1667, 0.8333, 0.3942], ["N", 0.0, 0.0, 0.3942], ["N", 0.1667, 0.3333, 0.3942], ["N", 0.3333, 0.6667, 0.3942], ["N", 0.3333, 0.1667, 0.3942], ["N", 0.5, 0.5, 0.3942], ["N", 0.6667, 0.8333, 0.3942], ["N", 0.5, 0.0, 0.3942], ["N", 0.6667, 0.3333, 0.3942], ["N", 0.8333, 0.6667, 0.3942], ["N", 0.8333, 0.1667, 0.3942], ["Ga", 0.0, 0.5, 0.3549], ["Ga", 0.1667, 0.8333, 0.3549], ["Ga", 0.0, 0.0, 0.3549], ["Ga", 0.1667, 0.3333, 0.3549], ["Ga", 0.3333, 0.6667, 0.3549], ["Ga", 0.3333, 0.1667, 0.3549], ["Ga", 0.5, 0.5, 0.3549], ["Ga", 0.6667, 0.8333, 0.3549], ["Ga", 0.5, 0.0, 0.3549], ["Ga", 0.6667, 0.3333, 0.3549], ["Ga", 0.8333, 0.6667, 0.3549], ["Ga", 0.8333, 0.1667, 0.3549], ["N", 0.1667, 0.6667, 0.342], ["N", 0.3333, 1.0, 0.342], ["N", 0.1667, 0.1667, 0.342], ["N", 0.3333, 0.5, 0.342], ["N", 0.5, 0.8333, 0.342], ["N", 0.5, 0.3333, 0.342], ["N", 0.6667, 0.6667, 0.342], ["N", 0.8333, 1.0, 0.342], ["N", 0.6667, 0.1667, 0.342], ["N", 0.8333, 0.5, 0.342], ["N", 0.0, 0.8333, 0.342], ["N", 1.0, 0.3333, 0.342], ["H", 0.3333, 1.0, 0.3215], ["H", 0.1667, 0.1667, 0.3215], ["H", 0.3333, 0.5, 0.3215], ["H", 0.5, 0.8333, 0.3215], ["H", 0.6667, 0.6667, 0.3215], ["H", 0.6667, 0.1667, 0.3215], ["H", 0.8333, 0.5, 0.3215], ["H", 0.0, 0.8333, 0.3215], ["H", 1.0, 0.3333, 0.3215], ["Ga", 0.9947, 0.4994, 0.9974], ["Ga", 0.1661, 0.8283, 0.9995], ["Ga", 0.0007, 0.0007, 0.0077], ["Ga", 0.1675, 0.3363, 0.9992], ["Ga", 0.3346, 0.6675, 1.0], ["Ga", 0.3306, 0.1637, 0.002], ["Ga", 0.5022, 0.5019, 0.0003], ["Ga", 0.6687, 0.8346, 0.0022], ["Ga", 0.5049, 0.9999, 0.0003], ["Ga", 0.6585, 0.3312, 0.996], ["Ga", 0.8319, 0.6678, 0.9978], ["Ga", 0.8357, 0.1735, 0.9999], ["N", 0.1661, 0.6642, 0.0123], ["N", 0.3341, 0.9965, 0.013], ["N", 0.1663, 0.1696, 0.0138], ["N", 0.3336, 0.5003, 0.0127], ["N", 0.5005, 0.8335, 0.0137], ["N", 0.4954, 0.3327, 0.0129], ["N", 0.6681, 0.6677, 0.0135], ["N", 0.8345, 0.004, 0.0135], ["N", 0.6675, 0.1694, 0.0122], ["N", 0.8276, 0.4985, 0.0115], ["N", 0.0028, 0.8337, 0.013], ["N", 0.0025, 0.3369, 0.0126], ["Ga", 0.1661, 0.6653, 0.0515], ["Ga", 0.3335, 0.9988, 0.052], ["Ga", 0.1686, 0.1696, 0.0531], ["Ga", 0.3336, 0.5001, 0.0518], ["Ga", 0.4991, 0.8333, 0.0524], ["Ga", 0.501, 0.3342, 0.0518], ["Ga", 0.6672, 0.666, 0.0522], ["Ga", 0.8316, 0.001, 0.0531], ["Ga", 0.6666, 0.1681, 0.0514], ["Ga", 0.8321, 0.4989, 0.0506], ["Ga", 0.0001, 0.8305, 0.0526], ["Ga", 0.0007, 0.3349, 0.0515], ["N", 0.0, 0.5, 0.065], ["N", 0.1667, 0.8333, 0.065], ["N", 0.0, 0.0, 0.065], ["N", 0.1667, 0.3333, 0.065], ["N", 0.3333, 0.6667, 0.065], ["N", 0.3333, 0.1667, 0.065], ["N", 0.5, 0.5, 0.065], ["N", 0.6667, 0.8333, 0.065], ["N", 0.5, 0.0, 0.065], ["N", 0.6667, 0.3333, 0.065], ["N", 0.8333, 0.6667, 0.065], ["N", 0.8333, 0.1667, 0.065], ["Ga", 0.0, 0.5, 0.1043], ["Ga", 0.1667, 0.8333, 0.1043], ["Ga", 0.0, 0.0, 0.1043], ["Ga", 0.1667, 0.3333, 0.1043], ["Ga", 0.3333, 0.6667, 0.1043], ["Ga", 0.3333, 0.1667, 0.1043], ["Ga", 0.5, 0.5, 0.1043], ["Ga", 0.6667, 0.8333, 0.1043], ["Ga", 0.5, 0.0, 0.1043], ["Ga", 0.6667, 0.3333, 0.1043], ["Ga", 0.8333, 0.6667, 0.1043], ["Ga", 0.8333, 0.1667, 0.1043], ["N", 0.1667, 0.6667, 0.1172], ["N", 0.3333, 1.0, 0.1172], ["N", 0.1667, 0.1667, 0.1172], ["N", 0.3333, 0.5, 0.1172], ["N", 0.5, 0.8333, 0.1172], ["N", 0.5, 0.3333, 0.1172], ["N", 0.6667, 0.6667, 0.1172], ["N", 0.8333, 1.0, 0.1172], ["N", 0.6667, 0.1667, 0.1172], ["N", 0.8333, 0.5, 0.1172], ["N", 0.0, 0.8333, 0.1172], ["N", 1.0, 0.3333, 0.1172], ["Ga", 0.1667, 0.6667, 0.1565], ["Ga", 0.3333, 1.0, 0.1565], ["Ga", 0.1667, 0.1667, 0.1565], ["Ga", 0.3333, 0.5, 0.1565], ["Ga", 0.5, 0.8333, 0.1565], ["Ga", 0.5, 0.3333, 0.1565], ["Ga", 0.6667, 0.6667, 0.1565], ["Ga", 0.8333, 1.0, 0.1565], ["Ga", 0.6667, 0.1667, 0.1565], ["Ga", 0.8333, 0.5, 0.1565], ["Ga", 0.0, 0.8333, 0.1565], ["Ga", 1.0, 0.3333, 0.1565], ["N", 0.0, 0.5, 0.1693], ["N", 0.1667, 0.8333, 0.1693], ["N", 0.0, 0.0, 0.1693], ["N", 0.1667, 0.3333, 0.1693], ["N", 0.3333, 0.6667, 0.1693], ["N", 0.3333, 0.1667, 0.1693], ["N", 0.5, 0.5, 0.1693], ["N", 0.6667, 0.8333, 0.1693], ["N", 0.5, 0.0, 0.1693], ["N", 0.6667, 0.3333, 0.1693], ["N", 0.8333, 0.6667, 0.1693], ["N", 0.8333, 0.1667, 0.1693], ["Ga", 0.0, 0.5, 0.2086], ["Ga", 0.1667, 0.8333, 0.2086], ["Ga", 0.0, 0.0, 0.2086], ["Ga", 0.1667, 0.3333, 0.2086], ["Ga", 0.3333, 0.6667, 0.2086], ["Ga", 0.3333, 0.1667, 0.2086], ["Ga", 0.5, 0.5, 0.2086], ["Ga", 0.6667, 0.8333, 0.2086], ["Ga", 0.5, 0.0, 0.2086], ["Ga", 0.6667, 0.3333, 0.2086], ["Ga", 0.8333, 0.6667, 0.2086], ["Ga", 0.8333, 0.1667, 0.2086], ["N", 0.1667, 0.6667, 0.2215], ["N", 0.3333, 1.0, 0.2215], ["N", 0.1667, 0.1667, 0.2215], ["N", 0.3333, 0.5, 0.2215], ["N", 0.5, 0.8333, 0.2215], ["N", 0.5, 0.3333, 0.2215], ["N", 0.6667, 0.6667, 0.2215], ["N", 0.8333, 1.0, 0.2215], ["N", 0.6667, 0.1667, 0.2215], ["N", 0.8333, 0.5, 0.2215], ["N", 0.0, 0.8333, 0.2215], ["N", 1.0, 0.3333, 0.2215], ["H", 0.3333, 1.0, 0.242], ["H", 0.1667, 0.1667, 0.242], ["H", 0.3333, 0.5, 0.242], ["H", 0.5, 0.8333, 0.242], ["H", 0.6667, 0.6667, 0.242], ["H", 0.6667, 0.1667, 0.242], ["H", 0.8333, 0.5, 0.242], ["H", 0.0, 0.8333, 0.242], ["H", 1.0, 0.3333, 0.242], ["O", 0.2923, 0.1228, 0.9659], ["O", 0.6659, 0.0382, 0.8828], ["O", 0.8567, 0.1799, 0.7276], ["Ti", 0.1917, 0.5904, 0.6828], ["Sr", 0.5213, 0.6702, 0.8096], ["Ti", 0.674, 0.0139, 0.8471], ["O", 0.0301, 0.503, 0.6635], ["O", 0.8838, 0.2163, 0.6756], ["Sr", 0.3376, 0.2501, 0.6949], ["O", 0.5495, 0.072, 0.7729], ["O", 0.5136, 0.0006, 0.8339], ["O", 0.5494, 0.3107, 0.7633], ["Sr", 0.231, 0.8498, 0.7192], ["Sr", 0.5532, 0.2129, 0.8113], ["O", 0.2794, 0.072, 0.8043], ["O", 0.8365, 0.146, 0.8316], ["O", 0.6737, 0.2992, 0.5995], ["Sr", 0.9764, 0.3906, 0.8129], ["Ti", 0.2358, 0.0821, 0.8391], ["O", 0.1697, 0.3196, 0.9621], ["O", 0.4278, 0.537, 0.8563], ["O", 0.6774, 0.8525, 0.8408], ["O", 0.1029, 0.434, 0.8536], ["O", 0.2524, 0.6883, 0.8823], ["Sr", 0.3669, 0.8469, 0.6317], ["O", 0.7368, 0.6299, 0.781], ["O", 0.4058, 0.2354, 0.8501], ["Sr", 0.2714, 0.8392, 0.807], ["Sr", 0.2605, 0.2034, 0.7692], ["Sr", 0.2676, 0.5358, 0.7469], ["O", 0.4947, 0.5404, 0.5998], ["O", 0.1889, 0.0019, 0.6817], ["O", 0.4956, 0.4569, 0.6651], ["Ti", 0.525, 0.6881, 0.9499], ["O", 0.5582, 0.4417, 0.8955], ["O", 0.8487, 0.1772, 0.9632], ["Sr", 0.6917, 0.6957, 0.8796], ["Sr", 0.56, 0.3941, 0.6233], ["Sr", 0.0038, 0.3129, 0.6322], ["O", 0.5154, 0.9833, 0.5959], ["O", 0.3259, 0.0156, 0.9175], ["O", 0.8492, 0.7023, 0.9625], ["Sr", 0.0221, 0.6868, 0.8642], ["Ti", 0.0037, 0.8899, 0.6857], ["Sr", 0.0156, 0.2131, 0.8772], ["O", 0.8996, 0.9788, 0.6962], ["O", 0.7697, 0.4222, 0.818], ["O", 0.0218, 0.6541, 0.8077], ["O", 0.9893, 0.5008, 0.9616], ["Ti", 0.5827, 0.4927, 0.7608], ["O", 0.9669, 0.9855, 0.6013], ["O", 0.4957, 0.9952, 0.9628], ["O", 0.5937, 0.0889, 0.6459], ["Ti", 0.0067, 0.2455, 0.9418], ["Ti", 0.6522, 0.1344, 0.6125], ["O", 0.6159, 0.2493, 0.7106], ["O", 0.9576, 0.0843, 0.9234], ["Sr", 0.8891, 0.9615, 0.8131], ["O", 0.1793, 0.8314, 0.9617], ["O", 0.0066, 0.4828, 0.6012], ["O", 0.3426, 0.5593, 0.6995], ["O", 0.176, 0.8437, 0.6043], ["Ti", 0.3373, 0.9959, 0.952], ["Ti", 0.0008, 0.1722, 0.6919], ["O", 0.7906, 0.6299, 0.6021], ["Sr", 0.8057, 0.8108, 0.7408], ["Ti", 0.5185, 0.9076, 0.7585], ["Ti", 0.99, 0.1953, 0.7499], ["Sr", 0.7691, 0.8117, 0.6253], ["O", 0.5536, 0.7354, 0.9159], ["O", 0.1317, 0.2467, 0.7235], ["O", 0.2068, 0.9168, 0.8518], ["O", 0.6323, 0.8419, 0.7686], ["Ti", 0.8394, 0.6019, 0.8096], ["Ti", 0.3312, 0.5254, 0.6117], ["Ti", 0.2748, 0.5782, 0.8575], ["O", 0.8291, 0.6994, 0.8373], ["O", 0.0844, 0.0985, 0.8413], ["O", 0.1928, 0.3589, 0.6], ["Sr", 0.6867, 0.0097, 0.931], ["O", 0.9789, 0.7795, 0.7137], ["O", 0.3397, 0.105, 0.734], ["O", 0.9782, 0.0415, 0.7663], ["O", 0.5043, 0.9693, 0.7249], ["O", 0.3404, 0.6769, 0.5971], ["O", 0.3605, 0.673, 0.9628], ["O", 0.6661, 0.843, 0.9655], ["O", 0.4192, 0.4697, 0.7746], ["Sr", 0.4018, 0.3181, 0.9362], ["O", 0.3386, 0.7742, 0.7641], ["O", 0.2658, 0.3025, 0.8936], ["O", 0.0178, 0.3586, 0.9155], ["O", 0.0694, 0.3434, 0.772], ["O", 0.1236, 0.2116, 0.6657], ["Sr", 0.1727, 0.6016, 0.9313], ["O", 0.3595, 0.1951, 0.6031], ["Ti", 0.4624, 0.5967, 0.6716], ["Sr", 0.4018, 0.9438, 0.8792], ["Sr", 0.1586, 0.0415, 0.6291], ["Ti", 0.414, 0.3768, 0.8731], ["O", 0.6097, 0.5672, 0.7292], ["Sr", 0.6572, 0.0151, 0.6871], ["Ti", 0.5207, 0.1569, 0.7392], ["O", 0.8149, 0.1423, 0.6014], ["O", 0.271, 0.771, 0.676], ["O", 0.5905, 0.7738, 0.6628], ["O", 0.5114, 0.5259, 0.9631], ["O", 0.9038, 0.7041, 0.9011], ["O", 0.1156, 0.5738, 0.7158], ["Sr", 0.0031, 0.8829, 0.9338], ["Sr", 0.8683, 0.3971, 0.7038], ["O", 0.6155, 0.3223, 0.9609], ["Sr", 0.9871, 0.6438, 0.6284], ["Sr", 0.7985, 0.5034, 0.9357], ["O", 0.9418, 0.8119, 0.6531], ["O", 0.3119, 0.5592, 0.6471], ["O", 0.3113, 0.6628, 0.8257]]}, "definitions": "The barrier for holes is the channel's valence edge less the insulator's, and that for electrons is the insulator's conduction edge less the channel's. By our own rule, the glass's valence edge passes over one filled level for every 20 anions, which in oxides usually puts it 0.2 to 0.7 eV under the highest, and with nitrogen can put it further. Its conduction edge passes over up to as many empty levels that are spread over fewer than ten atoms.", "run_times": ["r²SCAN and HSE06 on the channel's crystal (4 atoms): 11 s on 16 vCPUs (Intel Xeon).", "melt, quench and vibrations of the glass with PET-MAD, 6 runs (103 atoms): 1,849 to 2,406 s each on 4 vCPUs (AMD EPYC).", "r²SCAN relaxation of the glass in the DFT code, 6 runs (103 atoms): 170 to 1,278 s each on 16 vCPUs (AMD EPYC, Intel Xeon).", "levels of the glass in the DFT code, once with HSE06 and twice with dielectric-dependent PBE0, 6 runs (103 atoms): 339 to 687 s each on 16 vCPUs (AMD EPYC, Intel Xeon).", "melt and quench of the insulator on the channel with PET-MAD, 10 runs (285 atoms): 785 to 4,150 s each on 16 vCPUs (AMD EPYC, Intel Xeon).", "r²SCAN relaxation of the stack in the DFT code, 10 runs (375 atoms): 524 to 1,068 s each on 16 vCPUs (AMD EPYC, Intel Xeon)."]}